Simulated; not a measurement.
{"material": "amorphous SiO₂/largely crystalline HfO₂ with an oxide layer of 50% Ce and 50% Y", "family": "dipole layers between amorphous silica and largely crystalline hafnia", "design": {"dopant": "Y", "codopant": "Ce", "share": 50}, "added_cations_1e14_per_cm2": {"Ce": 3.63, "Y": 3.63}, "method": "Learned potentials made this structure. NEP89 quenched the two films, and PET-MAD relaxed them, and then, with every mass set to 25 u, melted the middle of the stack at 5000 K, held it at 3200 K for 4.5 ps, cooled it to 1400 K in 9 ps and then to 100 K, and relaxed it. r²SCAN at 500 eV (PAW, Γ point, dipole correction) then relaxed it for up to 12 steps, towards 0.12 eV/Å. Atoms tagged 0 stayed where the potentials put them, and those tagged 2 moved as one body. The undoped stacks' and crystalline oxides' values were calculated beforehand in the DFT code, with the same PAW files. A threshold shift is the vacuum step of a blank, which is the same stack with a layer of HfO₂, less this stack's.", "check_against_measurements": "This method missed its check: for six elements, differences between mean shifts were 0.32 V off, where 0.25 was allowed and predicting no change gives 0.44. That supports a large change's direction, and not its size. The other quantities are unchecked. No measured shift was compared for Ce. Measured with Y alone, in other stacks: −0.14 V for 0.1 nm of its oxide, and −0.22 V for 0.7 nm (Zheng et al., IEEE Transactions on Electron Devices, 2022).", "limits": "There is no silicon channel, gate metal or fixed charge, and the layer was put at the interface by hand. The potentials have no explicit long-range electrostatics. PET-MAD's energies favour large dipoles more than r²SCAN's do, so it probably exaggerates differences between layers. The slab's free faces can set its gap. The melt's height is fixed by an assumed volume for each oxide, which the added thickness mostly repeats.", "note": "This is one small glass. Its step scatters from glass to glass by 0.6 to 1.2 V, depending on the layer, so only the mean of many is a prediction. A state's shares are as the DFT code divides it among the atoms, and another division would give other shares.", "zero_of_the_shifts": "The blank only adds HfO₂ to HfO₂, which should shift nothing, yet its vacuum step lies 0.26 ± 0.05 V from that of the stack with no layer, for an unknown cause. So the zero of these shifts is unsure by about that much, and those from the blank were mostly more negative than the measured ones.", "threshold_shift_of_all_cells_V": {"mean": -0.413, "standard_error": 0.062, "cells": 125, "mean_from_the_stack_with_no_layer": -0.145}, "r2SCAN": {"vacuum_step_hafnia_less_silica_eV": -0.657, "slab_gap_eV": 1.222, "highest_filled_state_shares": {"Si": 0.0, "O": 0.94, "Hf": 0.03, "Y": 0.01, "Ce": 0.02}, "lowest_empty_state_shares": {"Si": 0.0, "O": 0.04, "Hf": 0.0, "Y": 0.0, "Ce": 0.96}, "threshold_shift_V": -0.59, "largest_force_left_eV_per_angstrom": 0.068, "dopants": {"Ce": {"effective_coordination_number": 5.41, "oxygen_bond_angstrom": 2.259, "share_of_its_oxygens_on_Si": 0.3, "share_of_its_oxygens_on_Hf": 0.65}, "Y": {"effective_coordination_number": 4.82, "oxygen_bond_angstrom": 2.23, "share_of_its_oxygens_on_Si": 0.37, "share_of_its_oxygens_on_Hf": 0.63}}, "Si_O_Si_bridges": 41, "oxygens_on_one_Si": 14, "O_O_bonds": 0}, "structure_from_the_learned_potentials": {"cell_angstrom": [10.5, 10.5, 29.0], "elements": "Si O O O O O O Si O Si O O Si O Si Si O O O O O O O Si O Si Si Si O Si O O Si O Si O O O Si Si O O O O O O Si Si O O O O O O Si Si O O O O O Si Si O O O O Si O Si O Si Hf O O Hf O O Hf Hf Hf O O Hf O O Hf O O O O O O Hf Hf O O Hf O O O O O O O O Hf O O Hf O O Hf Hf O O Hf O O O O O O Hf O Hf O O O Hf O O O Hf Hf Hf Hf O O O O O Hf Hf O Y Y O O Ce O O O O O O Ce Ce O Y O Y O O O Ce", "tags": "1110101010101110100110010101011000111110100101100001110011010011010000012111122211122211212122121112111211122212212212112221211112122121212122221111111111111111111111", "positions_angstrom": [[8.173, 2.903, 13.356], [3.416, 9.766, 10.642], [1.233, 5.022, 16.074], [4.388, 4.452, 5.973], [1.761, 7.816, 11.315], [7.135, 4.186, 5.906], [1.588, 0.931, 11.586], [8.097, 5.47, 6.281], [7.668, 10.424, 11.502], [2.338, 1.19, 5.717], [6.531, 1.446, 9.688], [5.652, 2.505, 7.35], [5.632, 7.417, 9.593], [6.802, 6.277, 9.918], [7.789, 6.004, 16.174], [0.326, 8.301, 8.342], [7.618, 8.263, 12.886], [5.387, 7.601, 7.95], [7.51, 8.94, 6.884], [2.81, 6.346, 14.428], [0.616, 5.137, 13.529], [2.685, 3.723, 7.685], [7.8, 0.941, 7.474], [9.899, 3.117, 10.001], [9.202, 10.196, 5.328], [7.689, 1.381, 10.849], [0.176, 9.542, 5.66], [10.0, 5.035, 12.375], [9.549, 5.746, 5.58], [3.02, 0.849, 10.918], [5.445, 9.71, 12.951], [5.148, 8.707, 5.689], [6.307, 1.23, 8.122], [0.181, 9.492, 7.274], [2.796, 8.349, 10.132], [7.26, 2.374, 12.059], [10.072, 8.286, 9.787], [4.053, 7.279, 10.124], [7.406, 5.034, 9.028], [5.132, 10.328, 5.945], [9.482, 2.037, 13.704], [1.743, 5.409, 5.745], [5.978, 4.854, 8.187], [0.01, 3.994, 11.225], [0.517, 6.892, 7.552], [3.206, 1.734, 9.55], [1.244, 5.97, 14.784], [0.481, 6.482, 5.978], [0.49, 7.967, 5.192], [2.345, 2.781, 5.26], [3.814, 0.568, 5.4], [6.157, 8.611, 10.558], [1.93, 8.523, 8.807], [9.212, 1.682, 10.37], [2.765, 4.144, 6.115], [6.256, 7.944, 6.62], [8.368, 3.932, 9.788], [8.612, 4.445, 12.984], [8.501, 5.274, 7.857], [4.166, 1.527, 11.842], [6.557, 0.323, 5.282], [7.849, 10.387, 6.213], [6.71, 9.215, 11.988], [10.263, 9.035, 12.536], [1.267, 0.123, 5.088], [0.705, 2.776, 9.053], [5.297, 0.058, 7.571], [2.272, 2.344, 8.43], [1.971, 1.234, 7.301], [5.749, 4.013, 6.796], [7.004, 6.656, 6.001], [0.082, 7.97, 11.36], [10.009, 2.197, 23.477], [1.738, 0.202, 20.153], [5.23, 1.079, 15.904], [4.814, 5.66, 19.967], [3.12, 5.807, 18.805], [3.611, 3.946, 23.904], [2.169, 7.444, 22.382], [4.76, 5.694, 23.47], [3.254, 1.79, 16.638], [4.32, 3.645, 16.436], [7.352, 7.482, 20.281], [10.008, 5.696, 23.486], [6.009, 5.695, 21.885], [6.051, 0.444, 23.851], [1.561, 2.115, 19.457], [4.611, 3.783, 20.458], [8.86, 7.447, 23.912], [6.257, 5.416, 18.713], [8.863, 0.453, 23.912], [7.057, 0.591, 20.341], [8.861, 3.945, 23.907], [4.758, 9.191, 23.476], [0.07, 9.106, 19.897], [0.759, 9.189, 21.9], [7.994, 9.481, 15.533], [8.356, 2.005, 19.419], [10.17, 5.18, 18.562], [0.802, 3.948, 23.85], [9.887, 7.236, 19.922], [0.334, 9.198, 17.825], [1.838, 3.968, 20.287], [3.287, 9.193, 22.088], [4.65, 10.408, 19.724], [5.131, 8.345, 17.937], [1.565, 9.058, 16.023], [8.538, 2.197, 22.088], [0.803, 0.446, 23.85], [7.424, 7.446, 22.379], [10.198, 2.675, 19.164], [3.611, 7.444, 23.903], [10.01, 9.195, 23.487], [8.27, 5.918, 19.289], [8.538, 9.198, 22.101], [3.283, 5.694, 22.087], [9.104, 8.408, 14.242], [0.766, 2.195, 21.895], [4.63, 7.719, 20.254], [6.456, 2.366, 18.546], [0.757, 5.699, 21.898], [3.29, 2.193, 22.094], [6.052, 3.951, 23.851], [5.131, 1.952, 19.95], [3.612, 0.442, 23.907], [6.268, 9.11, 19.672], [2.947, 10.269, 16.962], [2.886, 1.742, 14.586], [4.768, 7.898, 15.22], [7.426, 0.447, 22.384], [1.836, 7.691, 20.239], [8.536, 5.697, 22.097], [6.051, 7.441, 23.846], [1.163, 5.8, 19.684], [7.422, 3.947, 22.378], [9.083, 10.263, 17.178], [4.758, 2.194, 23.483], [9.378, 0.098, 19.394], [6.012, 2.201, 21.9], [7.961, 3.939, 20.21], [0.802, 7.446, 23.86], [6.012, 9.19, 21.893], [2.173, 3.944, 22.378], [2.175, 0.443, 22.38], [8.132, 6.84, 17.504], [5.923, 9.441, 16.251], [0.836, 0.765, 13.562], [10.393, 10.08, 15.355], [3.508, 2.054, 18.716], [6.407, 3.316, 16.569], [9.89, 6.542, 11.743], [8.359, 4.461, 16.406], [8.444, 6.68, 14.894], [0.505, 7.45, 14.955], [2.509, 7.612, 17.056], [8.683, 1.728, 17.279], [4.036, 6.217, 16.493], [3.279, 8.863, 18.958], [2.363, 9.546, 14.199], [3.701, 8.16, 13.407], [6.197, 5.616, 15.974], [10.306, 3.617, 17.014], [7.315, 9.718, 18.001], [1.405, 2.152, 17.336], [6.915, 2.819, 14.426], [4.933, 1.476, 13.726]]}, "structure_after_r2SCAN": {"cell_angstrom": [10.5, 10.5, 29.0], "elements": "Si O O O O O O Si O Si O O Si O Si Si O O O O O O O Si O Si Si Si O Si O O Si O Si O O O Si Si O O O O O O Si Si O O O O O O Si Si O O O O O Si Si O O O O Si O Si O Si Hf O O Hf O O Hf Hf Hf O O Hf O O Hf O O O O O O Hf Hf O O Hf O O O O O O O O Hf O O Hf O O Hf Hf O O Hf O O O O O O Hf O Hf O O O Hf O O O Hf Hf Hf Hf O O O O O Hf Hf O Y Y O O Ce O O O O O O Ce Ce O Y O Y O O O Ce", "tags": "1110101010101110100110010101011000111110100101100001110011010011010000012111122211122211212122121112111211122212212212112221211112122121212122221111111111111111111111", "positions_angstrom": [[8.263, 2.762, 13.31], [3.463, 9.707, 10.567], [1.36, 4.752, 15.909], [4.388, 4.452, 5.973], [1.792, 7.73, 11.244], [7.135, 4.186, 5.906], [1.67, 0.885, 11.504], [8.097, 5.47, 6.281], [7.74, 10.333, 11.431], [2.338, 1.19, 5.717], [6.535, 1.4, 9.687], [5.652, 2.505, 7.35], [5.64, 7.375, 9.575], [6.808, 6.24, 9.92], [7.917, 5.756, 15.97], [0.326, 8.301, 8.342], [7.69, 8.113, 12.729], [5.387, 7.601, 7.95], [7.51, 8.94, 6.884], [2.916, 6.113, 14.249], [0.722, 4.907, 13.391], [2.685, 3.723, 7.685], [7.8, 0.941, 7.474], [9.884, 3.062, 9.915], [9.202, 10.196, 5.328], [7.732, 1.296, 10.796], [0.176, 9.542, 5.66], [10.041, 4.93, 12.314], [9.549, 5.746, 5.58], [3.106, 0.798, 10.851], [5.547, 9.626, 12.928], [5.148, 8.707, 5.689], [6.307, 1.23, 8.122], [0.181, 9.492, 7.274], [2.819, 8.3, 10.078], [7.337, 2.274, 12.015], [10.074, 8.225, 9.777], [4.064, 7.211, 10.107], [7.407, 5.002, 9.021], [5.132, 10.328, 5.945], [9.579, 1.898, 13.634], [1.743, 5.409, 5.745], [5.978, 4.854, 8.187], [0.006, 3.985, 11.083], [0.517, 6.892, 7.552], [3.248, 1.727, 9.507], [1.362, 5.728, 14.639], [0.481, 6.482, 5.978], [0.49, 7.967, 5.192], [2.345, 2.781, 5.26], [3.814, 0.568, 5.4], [6.152, 8.586, 10.51], [1.936, 8.513, 8.772], [9.237, 1.608, 10.274], [2.765, 4.144, 6.115], [6.256, 7.944, 6.62], [8.34, 3.848, 9.72], [8.675, 4.306, 12.926], [8.501, 5.274, 7.857], [4.301, 1.42, 11.744], [6.557, 0.323, 5.282], [7.849, 10.387, 6.213], [6.775, 9.136, 11.928], [10.332, 8.999, 12.452], [1.267, 0.123, 5.088], [0.697, 2.744, 8.983], [5.297, 0.058, 7.571], [2.272, 2.344, 8.43], [1.971, 1.234, 7.301], [5.749, 4.013, 6.796], [7.004, 6.656, 6.001], [0.129, 7.893, 11.316], [10.191, 1.834, 23.229], [1.895, -0.164, 19.906], [5.331, 0.837, 15.746], [5.02, 5.308, 19.729], [3.325, 5.464, 18.553], [3.793, 3.583, 23.656], [2.351, 7.081, 22.134], [4.942, 5.331, 23.222], [3.364, 1.498, 16.486], [4.409, 3.378, 16.21], [7.475, 7.093, 20.021], [10.189, 5.333, 23.238], [6.191, 5.332, 21.637], [6.233, 0.081, 23.603], [1.648, 1.765, 19.264], [4.761, 3.454, 20.254], [9.042, 7.084, 23.664], [6.39, 4.987, 18.388], [9.045, 0.09, 23.664], [7.227, 0.214, 20.113], [9.042, 3.582, 23.659], [4.94, 8.829, 23.228], [0.201, 8.758, 19.686], [0.941, 8.826, 21.652], [8.089, 9.235, 15.337], [8.487, 1.67, 19.222], [10.338, 4.857, 18.339], [0.984, 3.585, 23.602], [10.03, 6.886, 19.71], [0.451, 8.868, 17.625], [1.998, 3.621, 20.032], [3.469, 8.83, 21.84], [4.805, 10.068, 19.524], [5.27, 8.013, 17.704], [1.662, 8.783, 15.852], [8.72, 1.834, 21.84], [0.985, 0.083, 23.602], [7.606, 7.083, 22.13], [10.318, 2.375, 18.96], [3.793, 7.081, 23.654], [10.192, 8.833, 23.239], [8.462, 5.583, 19.037], [8.72, 8.835, 21.853], [3.465, 5.332, 21.839], [9.192, 8.182, 14.081], [0.948, 1.832, 21.646], [4.777, 7.364, 20.023], [6.57, 2.005, 18.373], [0.939, 5.336, 21.65], [3.472, 1.83, 21.845], [6.234, 3.588, 23.602], [5.247, 1.602, 19.763], [3.794, 0.079, 23.658], [6.413, 8.752, 19.436], [3.084, 9.97, 16.752], [2.994, 1.497, 14.434], [4.878, 7.644, 15.006], [7.607, 0.084, 22.136], [1.984, 7.338, 19.986], [8.718, 5.334, 21.849], [6.233, 7.078, 23.598], [1.347, 5.45, 19.442], [7.604, 3.585, 22.13], [9.21, 9.976, 16.993], [4.94, 1.832, 23.235], [9.551, -0.21, 19.188], [6.194, 1.838, 21.652], [8.102, 3.615, 19.965], [0.983, 7.084, 23.612], [6.194, 8.828, 21.645], [2.355, 3.581, 22.13], [2.356, 0.08, 22.131], [8.269, 6.586, 17.305], [6.012, 9.192, 16.041], [0.887, 0.533, 13.432], [10.491, 9.834, 15.214], [3.618, 1.727, 18.533], [6.494, 3.154, 16.524], [9.936, 6.494, 11.803], [8.485, 4.225, 16.263], [8.563, 6.428, 14.686], [0.607, 7.2, 14.795], [2.613, 7.328, 16.874], [8.809, 1.435, 17.101], [4.152, 5.955, 16.299], [3.411, 8.559, 18.767], [2.425, 9.29, 14.016], [3.793, 7.947, 13.234], [6.326, 5.388, 15.746], [10.42, 3.294, 16.802], [7.441, 9.416, 17.785], [1.495, 1.802, 17.131], [7.026, 2.636, 14.384], [5.04, 1.379, 13.644]]}, "run_times": ["melt and quench of 2 cells with the learned potential PET-MAD, 64 runs (166 atoms): 2,122 to 6,489 s each on 4 vCPUs (AMD EPYC, Intel Xeon).", "r²SCAN relaxation, 128 runs (166 atoms): 437 to 18,633 s each on 16 vCPUs (AMD EPYC, Intel Xeon).", "HSE06 single point, 4 runs (166 atoms): 492 to 839 s each on 16 vCPUs (AMD EPYC)."]}